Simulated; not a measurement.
{"formula": "Na3Y3HfSe8", "space_group": "R-3m", "property": "orbital make-up of the electronic states", "method": {"name": "r²SCAN+rVV10, with Löwdin's projections of the states", "program": "our DFT code", "known_error": "In our tests on 61 crystals, our DFT code and VASP agreed within 0.05 eV on a centre and 1 point on a share nine times in ten, but another choice of orbitals often changes a share by 10 to 60% of itself, and typically moves a centre by 0.1 eV, or by 0.3 for an early metal's d and 0.7 for a metal's p."}, "notes": ["Our DFT code projects the states on free atoms' orbitals, made orthogonal by Löwdin's method, and our own script averages over energy, so counts and shares are approximate.", "A shell's centre is the mean energy of the middle 80% of its filled states, over all its element's atoms, and its marks are the means around their 10% and 90% points. Its count includes its share of the bonds, so a formally empty shell has one too.", "Energies are from the valence-band top, and states are counted down to −17 eV. A shell may have gaps between its marks, so its centre is a mean and needn't be a level. Weight in a distant band can pull a mark far out, and the centre too.", "The shares of the highest filled and the lowest empty state are means over any states that are degenerate with them. Those within 0.3 eV can differ, since a flatter band nearby can outweigh that state.", "The rest of the states lies in shells that aren't named, such as most elements' outer s, or in no orbital, as between the atoms. Most metals' empty p shells aren't projected on, so their neighbours' counts and shares take in part of that weight.", "The d shell of Y is wide enough to take in part of the neighbours' states, so its weight in the filled states can be too high.", "These states are calculated without spin–orbit coupling, which would split Hf 5d and Se 4p.", "The remaining notes are on the crystal's structure and ground state.", "The gap in r²SCAN+rVV10 is typically 20 to 30% too narrow, by our tests.", "With spin–orbit coupling a gap in r²SCAN+rVV10 is usually too narrow, so it needn't be nearer the real one than the gap without."], "values": {"filled_shells": {"Y 4d": {"electrons_per_atom": 1.8, "centre_eV": null, "lower_mark_eV": null, "upper_mark_eV": -1.2}, "Hf 5d": {"electrons_per_atom": 2.5, "centre_eV": null, "lower_mark_eV": null, "upper_mark_eV": -1.6}, "Se 4p": {"electrons_per_atom": 4.8, "centre_eV": -1.83, "lower_mark_eV": -3.2, "upper_mark_eV": -0.6}}, "shares_within_0.3_eV_of_the_valence_band_top_percent": {"Se 4p": 96, "Y 4d": 2, "Hf 5d": 1, "the rest": 2}, "shares_within_0.3_eV_of_the_conduction_band_bottom_percent": {"Y 4d": 44, "Hf 5d": 36, "Se 4p": 11, "the rest": 9}, "shares_of_the_highest_filled_state_percent": {"Se 4p": 99, "the rest": 1}, "shares_of_the_lowest_empty_state_percent": {"Y 4d": 49, "Hf 5d": 34, "Se 4p": 10, "the rest": 7}}, "structure": {"cell": {"a": 8.098, "c": 20.717}, "sites": [["Na", "9d", 0.5, 0, 0.5], ["Y", "9e", 0.5, 0, 0], ["Hf", "3a", 0, 0, 0], ["Se", "6c", 0, 0, 0.2553], ["Se", "18h", 0.1582, 0.8418, 0.0747]], "relaxed_in": "r²SCAN+rVV10", "starting_structure": "a calculated one from the Alexandria database"}, "ground_state": {"method": "r²SCAN+rVV10", "program": "our DFT code", "energy_above_hull_meV_per_atom": 14, "magnetic_order": "none"}, "notes_on_the_results": {"notes": ["Part of Y 4d lies far down, among the s bands, which pull its lower mark down to −10.9 eV, and can pull its centre too, which comes out at −2.91 eV, so neither is given as a value.", "Part of Hf 5d lies far down, among the s bands, which pull its lower mark down to −9.7 eV, and can pull its centre too, which comes out at −2.90 eV, so neither is given as a value."]}, "run_times": {"this_property": ["Our DFT code, r²SCAN+rVV10 single point with density of states (15 atoms, 4×4×4 k-mesh, 9×9×9 k-mesh for the density of states): 53 s on 16 vCPUs (Intel Xeon)."]}}